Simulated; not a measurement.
{"formula": "Pt2Sn", "space_group": "I4/mmm", "property": "relaxed structure and formation energy", "method": {"name": "r²SCAN", "program": "our DFT code", "known_error": "On alloys and other crystals with few anions or none in our tests, it missed measured formation enthalpies by 0.05 eV per atom and volumes by 1.5% on average. Its competing phases and elements may have used any of our builds. Put on one zero, their energies agreed within 0.13 meV per atom in nine of ten, but about one magnetic run in fifty ended in another state."}, "notes": ["A learned potential took the relaxation's first steps, and DFT finished it. No distortion of lower symmetry was looked for, except any that an order of spins or orbitals brings, so the crystal may be unstable against one.", "The values with spin–orbit coupling rest on a further run, with no atom moved. All the others leave it out. In our tests on six compounds, our DFT code and VASP differed by 0.01 eV per atom on average in the coupling's effect on the formation energy.", "The hull is built from a list of measured and predicted phases of these elements, in the same method. Most of those were relaxed by a learned potential and then loosely by DFT, which in a few left the potential's cell as it was.", "In our tests the cohesive energies of 22 transition metals missed by 0.4 eV per atom on average, and a compound carries its elements' errors in proportion.", "The states at the Fermi level are averaged over about 0.1 eV.", "The formation energy is relative to fcc Pt and grey Sn.", "r²SCAN puts grey tin, the reference for Sn, about 0.1 eV per atom too far below white tin, the metal (against the real difference in Mehl et al., arXiv:2010.07168). So a metal's formation energy can be about 0.1 eV too high for each Sn atom, as our fit to measured intermetallics also finds, with a wide scatter. That changes its energy above the hull only where elemental Sn is a competing phase."], "values": {"formation_energy_eV_per_atom": -0.406, "energy_above_hull_meV_per_atom": 58, "cohesive_energy_eV_per_atom": 5.28, "band_gap_eV": 0.0, "states_at_fermi_level_per_eV_per_atom": 0.33, "unenhanced_sommerfeld_coefficient_mJ_per_K2_per_mol_of_atoms": 0.79, "density_g_per_cm3": 14.61, "volume_Å3_per_atom": 19.27, "magnetic_order": "none", "formation_energy_with_spin_orbit_eV_per_atom": -0.357, "band_gap_with_spin_orbit_eV": 0.0, "states_at_fermi_level_with_spin_orbit_per_eV_per_atom": 0.34, "dimensions_of_bonding": 3, "is_polar": false, "nearest_neighbours_Å": {"Pt–Sn": 2.71}, "neighbours": {"Pt": "4 Sn at 2.71 Å and 4 Pt at 2.80 Å", "Sn": "8 Pt at 2.71 Å [distorted cube]"}, "shortest_distances_of_other_pairs_Å": {"Sn–Sn": 3.96}, "lowest_mixture_of_other_formulas": [{"formula": "Pt3Sn", "space_group": "Pm-3m", "share_of_atoms": 0.667, "formation_energy_eV_per_atom": -0.393, "structure_is_from": "the Materials Project"}, {"formula": "PtSn", "space_group": "P6_3/mmc", "share_of_atoms": 0.333, "formation_energy_eV_per_atom": -0.607, "structure_is_from": "the Materials Project"}], "energy_above_that_mixture_meV_per_atom": 58}, "structure": {"cell": {"a": 3.961, "c": 7.372}, "sites": [["Pt", "4d", 0, 0.5, 0.25], ["Sn", "2a", 0, 0, 0]], "relaxed_in": "r²SCAN", "before_relaxation": {"source": "a calculated one from the Alexandria database", "space_group": "I4/mmm", "cell": {"a": 3.994, "c": 7.438}, "sites": [["Pt", "4d", 0, 0.5, 0.25], ["Sn", "2a", 0, 0, 0]]}}, "notes_on_the_results": {"notes": ["Another structure of this formula, one built by analogy with a form of Pd₂Sn, in space group Pnma, lies 15 meV per atom above the crystal.", "The relaxed crystal is itself among the listed phases, one built by analogy with a form of Pt₂Si.", "No lower state came from starting with parallel spins."]}, "run_times": {"relaxation_and_ground_state": ["The learned potential PET-MAD, first guess at the structure, which DFT may not use (3 atoms): 11 s on 4 vCPUs (AMD EPYC).", "Our DFT code, r²SCAN single point, 4 runs (3 atoms): from 4 s (147 k-points, spin-polarised) to 4 s (600 k-points, spin-polarised, light settings) on 4 vCPUs (AMD EPYC), summing to 16 s.", "Our DFT code, r²SCAN relaxation (3 atoms, 800 k-points, 4 steps): 8 s on 4 vCPUs (AMD EPYC).", "Our DFT code, r²SCAN relaxation (3 atoms, 3,456 k-points, 6 steps): 12 s on 16 vCPUs (Intel Xeon).", "Our DFT code, r²SCAN single point with band energies (3 atoms, 800 k-points, bands at 301 k-points): 7 s on 4 vCPUs (AMD EPYC).", "Our DFT code, r²SCAN single point with density of states (3 atoms, 15×15×15 k-mesh): 9 s on 4 vCPUs (AMD EPYC).", "Our DFT code, r²SCAN+SOC single point with density of states (3 atoms, 15×15×15 k-mesh): 26 s on 16 vCPUs (Intel Xeon).", "Together these used 14 vCPU-minutes."]}}